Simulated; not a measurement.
{"formula": "Cr3Mn2Ga2", "space_group": "R-3m", "property": "orbital make-up of the electronic states", "method": {"name": "r²SCAN, with Löwdin's projections of the states", "program": "our DFT code", "known_error": "In our tests on 61 crystals, our DFT code and VASP agreed within 0.05 eV on a centre and 1 point on a share nine times in ten, but another choice of orbitals often changes a share by 10 to 60% of itself, and typically moves a centre by 0.1 eV, or by 0.3 for an early metal's d and 0.7 for a metal's p."}, "notes": ["Our DFT code projects the states on free atoms' orbitals, made orthogonal by Löwdin's method, and our own script averages over energy, so counts and shares are approximate.", "A shell's centre is the mean energy of the middle 80% of its filled states, over all its element's atoms, and its marks are the means around their 10% and 90% points. Its count includes its share of the bonds, so a formally empty shell has one too.", "Energies are from the Fermi level, and states are counted down to −12 eV, or −17 for Cr 3d, Ga 4s and Ga 4p. A shell may have gaps between its marks, so its centre is a mean and needn't be a level. Weight in a distant band can pull a mark far out, and the centre too.", "Densities of states are of both spins, and are converged to about 5%, except beside narrow peaks and in dips. Those at the Fermi level are averaged over about 0.1 eV, so beside a steep edge they take in its tail.", "The rest of the states lies in shells that aren't named, such as most elements' outer s, or in no orbital, as between the atoms. Most metals' empty p shells aren't projected on, so their neighbours' counts and shares take in part of that weight.", "The remaining notes are on the crystal's structure and ground state.", "r²SCAN puts the magnetic metals Cr, Fe and Co too low in energy beside many of their compounds, so one that has been made can seem unstable, most of all where that element is among its competing phases.", "r²SCAN can give a metal moments that are too large, or that the real one lacks, and can choose the wrong order.", "r²SCAN's large moments on Cr made several metals' volumes over 5% too large in our tests."], "structure": {"cell": {"a": 4.302, "c": 18.549}, "sites": [["Cr", "3a", 0, 0, 0], ["Cr", "6c", 0, 0, 0.149], ["Mn", "6c", 0, 0, 0.2847], ["Ga", "6c", 0, 0, 0.4277]], "relaxed_in": "r²SCAN", "starting_structure": "a calculated one from the Alexandria database"}, "values": {"filled_shells": {"Cr 3d": {"electrons_per_atom": 5.0, "centre_eV": -2.31, "lower_mark_eV": -4.1, "upper_mark_eV": -0.8}, "Mn 3d": {"electrons_per_atom": 5.6, "centre_eV": -3.17, "lower_mark_eV": -4.5, "upper_mark_eV": -1.4}, "Ga 4s": {"electrons_per_atom": 1.2, "centre_eV": -7.36, "lower_mark_eV": -9.4, "upper_mark_eV": -2.4}, "Ga 4p": {"electrons_per_atom": 2.8, "centre_eV": -3.51, "lower_mark_eV": -6.5, "upper_mark_eV": -0.8}}, "states_at_the_fermi_level_per_eV_per_atom": 0.44, "mean_states_per_eV_per_atom_in_ranges_from_the_fermi_level": {"−1.5 to 0 eV": 0.53, "−0.3 to 0 eV": 0.62, "0 to 0.3 eV": 0.46, "0 to 1.5 eV": 0.72}, "shares_at_the_fermi_level_percent": {"Cr 3d": 47, "Mn 3d": 23, "Ga 4p": 15, "Ga 4s": 5, "the rest": 10}, "states_at_the_fermi_level_per_eV_per_atom_of_its_element": {"Cr 3d": 0.48, "Mn 3d": 0.36, "Ga 4s": 0.07, "Ga 4p": 0.23}}, "ground_state": {"method": "r²SCAN", "program": "our DFT code", "energy_above_hull_meV_per_atom": 44, "magnetic_order": "antiferromagnetic"}, "notes_on_the_results": {"notes": ["Within 1.5 eV of the Fermi level the density of states, per eV and atom and averaged over about 0.1 eV, is highest (1.19) at +1.00 eV. Within 1.5 eV of the Fermi level it is lowest (0.43) at +0.50 eV."]}, "run_times": {"this_property": ["Our DFT code, r²SCAN single point with density of states (14 atoms, 10×10×10 k-mesh, 18×18×18 k-mesh for the density of states, spin-polarised): 94 s on 16 vCPUs (AMD EPYC)."]}}